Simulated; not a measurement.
{"formula": "CsLiPuTe3", "space_group": "Cmcm", "property": "electric field gradients and quadrupole couplings", "method": {"name": "r²SCAN+rVV10", "program": "dft", "known_error": "In our tests on 74 crystals, none a known magnet or with a U, 83 quadrupole couplings lay typically 10% from the measured ones, but small ones can be far off, and in four salts with nearly degenerate d orbitals Fe's Mössbauer splittings were mostly 1.6 to 3 times too large."}, "notes": ["The gradients are for atoms at rest. Vzz is the tensor's principal value of largest size. A coupling is the size of eQVzz/h, for the isotope's tabulated quadrupole moment Q (Stone, IAEA, INDC(NDS)-0833, 2021). A site's number counts its element's sites in the structure's order.", "Spin–orbit coupling is left out, which can move the gradients at and beside Pu and Te. In our tests it moved some heavy elements' by next to nothing, and Bi's in Bi₂Se₃ by over half.", "The gradients are those of the magnetic state, whose order, uneven filling of the orbitals or slight distortion can give a site a gradient or an asymmetry that the structure's symmetry forbids. Where it makes a site's atoms differ, the largest is given. An NQR line leaves out the hyperfine field of that order, which would split it.", "The remaining notes are on the crystal's structure and ground state.", "A partly filled 5f shell has several states in r²SCAN, and a calculation can end in one that is up to 0.1 eV per atom above the lowest, with another gap and another ranking of the magnetic orders.", "The ground state's band edges weren't searched for again with spin–orbit coupling, so its gap with that may be too wide. The ground state's two gaps alone don't show whether spin–orbit coupling has inverted the bands.", "r²SCAN+rVV10 can choose the wrong magnetic order, or give one to a crystal that really has none."], "caution": "Some of these results are doubtful; see the notes after them.", "values": {"sites": {"Cs": {"Vzz_1e21_V_per_m2": 3.62, "asymmetry": 0.04, "isotope": "133Cs", "quadrupole_coupling_size_MHz": 0.3, "highest_NQR_line_MHz": 0.064}, "Li": {"Vzz_1e21_V_per_m2": -0.045, "asymmetry": 0.79, "Vzz_axis": "along c", "isotope": "7Li", "quadrupole_coupling_size_MHz": 0.043, "highest_NQR_line_MHz": 0.024}, "Pu": {"Vzz_1e21_V_per_m2": null}, "Te1": {"Vzz_1e21_V_per_m2": 2.54, "asymmetry": 0.92}, "Te2": {"Vzz_1e21_V_per_m2": -4.35, "asymmetry": 0.27}}}, "structure": {"cell": {"a": 4.568, "b": 16.092, "c": 11.713}, "sites": [["Cs", "4c", 0, 0.2559, 0.25], ["Li", "4c", 0, 0.5399, 0.25], ["Pu", "4a", 0, 0, 0], ["Te", "4c", 0, 0.9453, 0.25], ["Te", "8f", 0, 0.377, 0.5455]], "relaxed_in": "r²SCAN+rVV10", "starting_structure": "a calculated one from the Open Quantum Materials Database"}, "ground_state": {"method": "r²SCAN+rVV10", "program": "dft", "energy_above_hull_meV_per_atom": 33, "magnetic_order": "antiferromagnetic"}, "notes_on_the_results": {"notes": ["In 10²¹ V/m², Vzz comes out as −18.9 (asymmetry 0.32) at Pu. That isn't given as a value, since the f shell may be partly filled, and this calculation can't be relied on for which of its orbitals are filled.", "Where the asymmetry is near 1, Vzz's sign and axis say little.", "The remaining notes are on the crystal's structure and ground state.", "The ground state's moments on plutonium are the spins alone, without the orbital moments that spin–orbit coupling brings. The real moments on plutonium, and their order, may be quite different, or they may vanish.", "In r²SCAN+rVV10, a gap as narrow as this crystal's is often half the real one, or less."]}, "run_times": {"this_property": ["r²SCAN+rVV10 single point with electric field gradients (24 atoms, 48 k-points, spin-polarised): 5.8 min on 16 vCPUs (Intel Xeon)."]}}